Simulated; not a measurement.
{"formula": "CsLiTl2Se2", "space_group": "Pmc2_1", "property": "electric field gradients and quadrupole couplings", "method": {"name": "r²SCAN+rVV10", "program": "dft", "known_error": "In our tests on 74 crystals, 83 quadrupole couplings of various elements lay typically 10% from the measured ones, and within 25% four times in five, though small ones can be far off."}, "notes": ["The gradients are for atoms at rest. Vzz is the tensor's principal value of largest size. A coupling is the size of eQVzz/h, for the isotope's tabulated quadrupole moment Q (Stone, IAEA, INDC(NDS)-0833, 2021). A site's number counts its element's sites in the structure's order.", "Spin–orbit coupling is left out, which can move the gradients at and beside Tl. In our tests it moved some heavy elements' by next to nothing, and Bi's in Bi₂Se₃ by over half.", "We haven't compared a gradient at Tl1 and Tl2 with measurement, so the known error doesn't cover it.", "The remaining notes are on the crystal's structure and ground state.", "The gap in r²SCAN+rVV10 is typically 20 to 30% too narrow, by our tests.", "With spin–orbit coupling a gap in r²SCAN+rVV10 is usually too narrow, so it needn't be nearer the real one than the gap without."], "caution": "Some of these results are doubtful; see the notes after them.", "values": {"sites": {"Cs": {"Vzz_1e21_V_per_m2": -9.96, "asymmetry": 0.09, "isotope": "133Cs", "quadrupole_coupling_size_MHz": 0.826, "highest_NQR_line_MHz": 0.177}, "Li": {"Vzz_1e21_V_per_m2": 0.26, "asymmetry": 0.06, "Vzz_axis": "at 90° to its shortest bond (to Se)", "isotope": "7Li", "quadrupole_coupling_size_MHz": 0.255, "highest_NQR_line_MHz": 0.127}, "Tl1": {"Vzz_1e21_V_per_m2": 12.2, "asymmetry": 0.6}, "Tl2": {"Vzz_1e21_V_per_m2": -2.5, "asymmetry": 0.14}, "Se1": {"Vzz_1e21_V_per_m2": -7.48, "asymmetry": 0.29}, "Se2": {"Vzz_1e21_V_per_m2": 4.28, "asymmetry": 0.87}}}, "structure": {"cell": {"a": 4.429, "b": 11.155, "c": 7.645}, "sites": [["Cs", "2a", 0, 0.025, 0], ["Li", "2b", 0.5, 0.2506, 0.4136], ["Tl", "2a", 0, 0.368, 0.6599], ["Tl", "2b", 0.5, 0.3904, 0.0305], ["Se", "2a", 0, 0.2785, 0.2703], ["Se", "2b", 0.5, 0.1907, 0.7291]], "relaxed_in": "r²SCAN+rVV10", "starting_structure": "a calculated one from the Alexandria database"}, "ground_state": {"method": "r²SCAN+rVV10", "program": "dft", "energy_above_hull_meV_per_atom": 56, "magnetic_order": "none"}, "notes_on_the_results": {"notes": ["Among the atoms of Li, Vzz lies along 2 different directions.", "Where the asymmetry is near 1, Vzz's sign and axis say little."]}, "run_times": {"this_property": ["r²SCAN+rVV10 single point with electric field gradients (12 atoms, 120 k-points): 78 s on 4 vCPUs (Intel Xeon)."]}}